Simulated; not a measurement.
{"fragment": "OH", "formula": "HO", "face": "Mo₃Si(110)", "about": "Part of a network of reactions for the thermal atomic layer deposition of Mo3Si on itself. The slab was cut from the crystal at rev-vdW-DF2's lattice (a = 4.891 Å), and is 6.7 Å thick, with its lowest 44% of atoms held and Si outermost. In rev-vdW-DF2 it had the lowest surface energy of 15 endings of 5 low-index faces that aren't polar, each in its smallest cell, at chemical potentials midway between those of the film's equilibria with its two neighbouring solids. In rev-vdW-DF2's tests of this slab with Cl, CO and an adatom, a finer k-mesh than the energies' moved an energy of adsorption by up to 0.008 eV (0.5%), a wider cell (where the site was the same) by 0.005 eV (0.3%), and more held layers by 0.05 eV (3.1%), where the percentages are of those energies' mean size.", "method": "Plane-wave PAW DFT. rev-vdW-DF2 made the structures and vibrations, from starts that learned potentials proposed, and r²SCAN+rVV10, optB88-vdW and RPBE are single points on those structures. optB88-vdW is close kin to rev-vdW-DF2, so their agreement shows little, and RPBE has no dispersion, so it binds large fragments too weakly. A star marks what is adsorbed. Each fragment is alone in its cell on a clean face, where a film that grows is crowded and rough. Energies are electronic, with no zero-point energy unless they say so. The slab is Mo48Si24, with its lowest 32 atoms held, in a cell of 1.35 nm² by 22.5 Å, with a dipole correction. Its k-mesh is 2×2 shifted for structures and 3×3 shifted for energies, which are extrapolated from a Gaussian smearing of 0.2 eV. Each energy had a search for lower electronic states. rev-vdW-DF2's also tested for a magnet, and the other methods have spin only where it found one. Free molecules and solids were relaxed in rev-vdW-DF2 too, in cells and meshes of their own, and each method has one cutoff for them and the slab. Atoms count as bonded within 1.22 times the sum of their covalent radii plus 0.1 Å, and hollows of different stacking aren't told apart. Wavenumbers are with the slab held still, so by the reduced mass the stretch of a bond to one of its atoms is too low, by up to about half where that atom is much the lighter.", "search": "The learned potential PET-MAD relaxed 32 starts, which were made by docking it at random sites. It then tried 16 changes to the lowest. Another learned potential relaxed 48 more starts. DFT relaxed 5 of the proposed structures.", "known_errors": ["Against 9 binding energies of H, O and small molecules on Ru, Rh and Ir, derived from measurements, the mean absolute error was 0.33 eV (29% of the mean size) in rev-vdW-DF2, 0.49 (43%) in r²SCAN+rVV10, 0.33 (29%) in optB88-vdW and 0.29 (25%) in RPBE. In rev-vdW-DF2, all of them were too strong. RPBE's error is mostly that of NH₃ and two alkanes, which it binds too weakly or not at all. In rev-vdW-DF2, 7 differences between them of over 0.2 eV (0.61 on average) were 25% off, and 100% had the right sign. So rev-vdW-DF2 missed our pass mark (0.2 eV and 25%, with differences under 50% off and 85% right in sign). Trends between faces are barely tested. No measured case had a halogen, a precursor or a large ligand, or was on Mo or a compound.", "A random 75 early fragments were searched again, about three times as hard and from another seed. In rev-vdW-DF2 that found a state over 0.1 eV lower (3% of a mean formation energy) in 6 of them, by at most 0.8 eV. The larger ones among them had had about 50 to 65 starts on PET-MAD, where later ones have 112."], "formation_energy_eV": {"reaction": "H2O(g) → OH* + 0.5 H2(g)", "rev-vdW-DF2": -0.79, "r²SCAN+rVV10": -0.83, "optB88-vdW": -0.86, "RPBE": -0.53, "range": "0.33 eV, 44% of their mean size (0.07 eV without RPBE)", "signs": "agree"}, "in_rev-vdW-DF2": {"bonded": "O to 1 Si", "bonds_to_the_slab_Å": {"O1–Si(s)": [1.68]}, "own_bonds_Å": {"O1–H2": 0.97}, "bader_charge_e": -0.81, "bader_charges_e": {"O1": -1.37, "H2": 0.56}, "work_function_eV": {"clean": 4.7, "with_it": 4.78}, "largest_move_of_a_slab_atom_Å": 0.16, "poses_and_their_eV_above_it_on_the_structures_mesh": [["O to 1 Si", 0.0], ["O to 1 Mo and 1 Si", 0.02], ["O to 1 Si", 0.02]], "structure_Å": "O1 0.00 0.00 1.80; H2 0.54 0.78 2.03; Si(s) -0.18 -0.27 0.15"}, "run_times": ["a search for a fragment's poses with the learned potential PET-MAD (74 atoms): 114 s on 16 vCPUs (AMD EPYC).", "relaxations with a learned potential, and not DFT (74 atoms): 6 s on one shared H100.", "rev-vdW-DF2 relaxation of a slab, 6 runs (72 to 74 atoms): 31 to 92 s each on 16 vCPUs (AMD EPYC).", "rev-vdW-DF2 single point on a slab, with a search for lower electronic states, 4 runs (72 to 74 atoms): 19 to 269 s each on 16 vCPUs (AMD EPYC).", "r²SCAN+rVV10 single point on a slab, with a search for lower electronic states, 2 runs (72 to 74 atoms): 95 to 186 s each on 16 vCPUs (AMD EPYC).", "optB88-vdW single point on a slab, with a search for lower electronic states, 2 runs (72 to 74 atoms): 30 to 72 s each on 16 vCPUs (AMD EPYC).", "RPBE single point on a slab, with a search for lower electronic states, 2 runs (72 to 74 atoms): 39 to 62 s each on 16 vCPUs (AMD EPYC).", "rev-vdW-DF2 force constants of an adsorbate by finite differences in the DFT code (74 atoms): 197 s on 16 vCPUs (AMD EPYC)."]}